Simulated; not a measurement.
{"formula": "MnFe3", "space_group": "Fm-3m", "property": "orbital make-up of the electronic states", "method": {"name": "r²SCAN, with Löwdin's projections of the states", "program": "our DFT code", "known_error": "In our tests on 61 crystals, our DFT code and VASP agreed within 0.05 eV on a centre and 1 point on a share nine times in ten, but another choice of orbitals often changes a share by 10 to 60% of itself, and typically moves a centre by 0.1 eV, or by 0.3 for an early metal's d and 0.7 for a metal's p."}, "notes": ["Our DFT code projects the states on free atoms' orbitals, made orthogonal by Löwdin's method, and our own script averages over energy, so counts and shares are approximate.", "A shell's centre is the mean energy of the middle 80% of its filled states, over all its element's atoms, and its marks are the means around their 10% and 90% points. Its count includes its share of the bonds, so a formally empty shell has one too.", "Energies are from the Fermi level, and states are counted down to −12 eV. A shell may have gaps between its marks, so its centre is a mean and needn't be a level. Weight in a distant band can pull a mark far out, and the centre too.", "Densities of states are of both spins, and are converged to about 5%, except beside narrow peaks and in dips. Those at the Fermi level are averaged over about 0.1 eV, so beside a steep edge they take in its tail.", "The rest of the states lies in shells that aren't named, such as most elements' outer s, or in no orbital, as between the atoms. Most metals' empty p shells aren't projected on, so their neighbours' counts and shares take in part of that weight.", "The remaining notes are on the crystal's structure and ground state.", "r²SCAN puts the magnetic metals Cr, Fe and Co too low in energy beside many of their compounds, so one that has been made can seem unstable, most of all where that element is among its competing phases.", "r²SCAN can give a metal moments that are too large, or that the real one lacks, and can choose the wrong order."], "caution": "The crystal's structure or ground state is in some doubt; see the notes after the results.", "values": {"filled_shells": {"Mn 3d": {"electrons_per_atom": 5.8, "centre_eV": -2.12, "lower_mark_eV": -4.3, "upper_mark_eV": -0.8}, "Fe 3d": {"electrons_per_atom": 6.7, "centre_eV": -2.44, "lower_mark_eV": -4.4, "upper_mark_eV": -0.7}}, "states_at_the_fermi_level_per_eV_per_atom": 0.85, "mean_states_per_eV_per_atom_in_ranges_from_the_fermi_level": {"−1.5 to 0 eV": 1.49, "−0.3 to 0 eV": 0.67, "0 to 0.3 eV": 0.89, "0 to 1.5 eV": 0.56}, "shares_at_the_fermi_level_percent": {"Fe 3d": 65, "Mn 3d": 23, "the rest": 12}, "states_at_the_fermi_level_per_eV_per_atom_of_its_element": {"Mn 3d": 0.78, "Fe 3d": 0.74}}, "structure": {"cell": {"a": 5.853}, "sites": [["Mn", "4a", 0, 0, 0], ["Fe", "4b", 0.5, 0.5, 0.5], ["Fe", "8c", 0.25, 0.25, 0.25]], "relaxed_in": "r²SCAN", "starting_structure": "a calculated one from the Alexandria database"}, "ground_state": {"method": "r²SCAN", "program": "our DFT code", "energy_above_hull_meV_per_atom": 119, "magnetic_order": "ferromagnetic", "kind_of_order_is_decided_in_this_method": false}, "notes_on_the_results": {"notes": ["Within 1.5 eV of the Fermi level the density of states, per eV and atom and averaged over about 0.1 eV, is highest (2.39) at −1.20 eV. It stays above half of that from −2.33 to −0.48 eV, which reaches beyond those 1.5 eV. Within 1.5 eV of the Fermi level it is lowest (0.27) at +1.35 eV.", "The remaining notes are on the crystal's structure and ground state.", "The crystal's relaxation moved far from the starting structure.", "The crystal's relaxation began in space group I4/mmm with 4 atoms in the primitive cell, and ended within 0.03 Å of the higher symmetry of space group Fm-3m.", "The magnetic order is undecided, since the lowest states are too close to rank with confidence."]}, "run_times": {"this_property": ["Our DFT code, r²SCAN single point with density of states (4 atoms, 11×11×11 k-mesh, 19×19×19 k-mesh for the density of states, spin-polarised): 50 s on 4 vCPUs (Intel Xeon)."]}}